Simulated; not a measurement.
{"formula": "C9H4FeN2O4", "space_group": "P2_1/c", "property": "band gap and magnetic moments under pressure", "method": {"name": "r²SCAN+rVV10, from cells of slightly less and more volume with the shape and atoms relaxed, at 0 K", "program": "dft", "known_error": "In our tests of r²SCAN on nine mostly stiff crystals without moments, the gap's dE/d ln V was on average 1.0 eV from the measured one and its dE/dP 7 meV per GPa, though a soft crystal's error per GPa can be many times that, and those tests say nothing of a magnet's slopes."}, "notes": ["Its molecules, chains or layers are only weakly bound to one another, so the modulus, and any slope per GPa, is rough.", "The remaining notes are on the crystal's structure and ground state.", "Without a U, the gap in r²SCAN+rVV10 of a compound with moments on an open d shell can be several times too narrow.", "r²SCAN+rVV10 can choose the wrong magnetic order, or give one to a crystal that really has none."], "caution": "Some of these results are doubtful; see the notes after them.", "values": {"gap_slope_with_pressure_meV_per_GPa": -24.7, "gap_slope_with_log_volume_eV": 0.64, "least_direct_gap_slope_with_log_volume_eV": 0.53, "log_moment_slope_with_log_volume": 0.01, "hydrostatic_bulk_modulus_GPa": 26.0}, "structure": {"cell": {"a": 9.969, "b": 5.958, "c": 15.382, "beta": 121.98}, "sites": [["Fe", "4e", 0.0743, 0.2196, 0.3287], ["C", "4e", 0.1359, 0.5979, 0.4716], ["C", "4e", 0.1861, 0.0605, 0.7029], ["C", "4e", 0.2514, 0.6292, 0.8068], ["C", "4e", 0.3486, 0.0054, 0.79], ["C", "4e", 0.354, 0.0898, 0.0413], ["C", "4e", 0.378, 0.6984, 0.3444], ["C", "4e", 0.3839, 0.61, 0.5979], ["C", "4e", 0.4684, 0.1605, 0.8169], ["C", "4e", 0.4732, 0.2472, 0.0711], ["O", "4e", 0.0729, 0.0651, 0.7228], ["O", "4e", 0.1414, 0.6308, 0.713], ["O", "4e", 0.1618, 0.1034, 0.6175], ["O", "4e", 0.261, 0.0138, 0.3706], ["N", "4e", 0.1965, 0.0915, 0.9618], ["N", "4e", 0.2429, 0.7237, 0.5507], ["H", "4e", 0.0145, 0.6501, 0.4228], ["H", "4e", 0.2194, 0.6257, 0.0726], ["H", "4e", 0.4458, 0.1848, 0.2741], ["H", "4e", 0.45, 0.0951, 0.5309]], "relaxed_in": "r²SCAN+rVV10", "starting_structure": "a measured one from the Crystallography Open Database"}, "ground_state": {"method": "r²SCAN+rVV10", "program": "dft", "energy_above_hull_meV_per_atom": 190, "band_gap_eV": 1.08, "magnetic_order": "antiferromagnetic"}, "notes_on_the_results": {"notes": ["With 2% less and more volume (steps of 0.02 in ln V), and the shape and atoms relaxed, in the same magnetic order, the pressure changes by +0.56 and −0.48 GPa, which is a bulk modulus of 26.0 GPa. Each 1% of volume changes a by 0.05%, b by 0.16% and c by 0.99%, and the angles too.", "The r²SCAN+rVV10 gap changes by −15 meV when squeezed and by +11 meV when stretched, so dE/d ln V is 0.64 eV and dE/dP is −24.7 meV per GPa.", "The least direct gap changes by −11 meV when squeezed and by +10 meV when stretched, so its dE/d ln V is 0.53 eV and its dE/dP is −20.2 meV per GPa.", "The integral of the spin density's size, which is 0.20 μB per atom, changes by −0.02% when squeezed and by +0.02% when stretched, so d ln m/d ln V is 0.01.", "A slope of under 1 eV in the volume is within the method's error, so even its sign is unsure."]}, "run_times": {"this_property": ["r²SCAN+rVV10 relaxation in a fixed cell, 9 runs (80 atoms, 60 k-points, spin-polarised): from 1.7 min (1 step) to 7.5 min (9 steps) on 16 vCPUs (AMD EPYC), summing to 47 min.", "r²SCAN+rVV10 single point with band energies, 3 runs (80 atoms, 60 k-points, bands at 42 k-points, spin-polarised): 2.1 to 2.8 min each on 16 vCPUs (AMD EPYC), summing to 6.9 min.", "Together these used 14 vCPU-hours."]}}